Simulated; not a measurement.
{"formula": "Ra2BiI", "space_group": "R-3m", "property": "orbital make-up of the electronic states", "method": {"name": "r²SCAN+rVV10, with Löwdin's projections of the states", "program": "our DFT code", "known_error": "In our tests on 61 crystals, our DFT code and VASP agreed within 0.05 eV on a centre and 1 point on a share nine times in ten, but another choice of orbitals often changes a share by 10 to 60% of itself, and typically moves a centre by 0.1 eV, or by 0.3 for an early metal's d and 0.7 for a metal's p."}, "notes": ["Our DFT code projects the states on free atoms' orbitals, made orthogonal by Löwdin's method, and our own script averages over energy, so counts and shares are approximate.", "A shell's centre is the mean energy of the middle 80% of its filled states, over all its element's atoms, and its marks are the means around their 10% and 90% points. Its count includes its share of the bonds, so a formally empty shell has one too.", "Energies are from the valence-band top, and states are counted down to −17 eV. A shell may have gaps between its marks, so its centre is a mean and needn't be a level. Weight in a distant band can pull a mark far out, and the centre too.", "The shares of the highest filled and the lowest empty state are means over any states that are degenerate with them. Those within 0.3 eV can differ, since a flatter band nearby can outweigh that state.", "The rest of the states lies in shells that aren't named, such as most elements' outer s, or in no orbital, as between the atoms. Most metals' empty p shells aren't projected on, so their neighbours' counts and shares take in part of that weight.", "The empty d shell of Ra is projected on for the shares, and not for the counts.", "The d shell of Ra is wide enough to take in part of the neighbours' states, so its weight in the filled states can be too high.", "These states are calculated without spin–orbit coupling, which would split Bi 6p and I 5p, and could mix or swap the make-up of the band edges.", "The remaining notes are on the crystal's structure and ground state.", "Nearly all the compounds of Ra from which the hull is built are copies of like elements' compounds, so a missing competing phase is likelier than usual.", "The ground state's two gaps alone don't show whether spin–orbit coupling has inverted the bands.", "Without spin–orbit coupling, the gap in r²SCAN+rVV10 of a compound of Pb, Bi or Po can be far wider than the real one, as it is in PbTe and Bi₂Te₃.", "With spin–orbit coupling a gap in r²SCAN+rVV10 is usually too narrow, unless the bands are inverted, so it needn't be nearer the real one than the gap without."], "values": {"filled_shells": {"Bi 6s": {"electrons_per_atom": 1.8, "centre_eV": -8.84, "lower_mark_eV": -10.3, "upper_mark_eV": -8.8}, "Bi 6p": {"electrons_per_atom": 5.0, "centre_eV": -0.41, "lower_mark_eV": -1.2, "upper_mark_eV": -0.1}, "I 5p": {"electrons_per_atom": 5.8, "centre_eV": -3.78, "lower_mark_eV": -4.1, "upper_mark_eV": -3.6}}, "shares_within_0.3_eV_of_the_valence_band_top_percent": {"Bi 6p": 68, "Ra 6d": 27, "I 5p": 1, "the rest": 4}, "shares_within_0.3_eV_of_the_conduction_band_bottom_percent": {"Ra 6d": 88, "Bi 6p": 2, "I 5p": 1, "Bi 6s": 1, "the rest": 8}, "shares_of_the_highest_filled_state_percent": {"Bi 6p": 71, "Ra 6d": 23, "I 5p": 2, "the rest": 3}, "shares_of_the_lowest_empty_state_percent": {"Ra 6d": 96, "the rest": 4}}, "structure": {"cell": {"a": 5.262, "c": 25.153}, "sites": [["Ra", "6c", 0, 0, 0.2591], ["Bi", "3a", 0, 0, 0], ["I", "3b", 0, 0, 0.5]], "relaxed_in": "r²SCAN+rVV10", "starting_structure": "a guess, made by putting other elements into another crystal's structure, with its cell estimated from like compounds, by learned potentials and a fit to DFT's volumes"}, "ground_state": {"method": "r²SCAN+rVV10", "program": "our DFT code", "energy_above_hull_meV_per_atom": 0, "magnetic_order": "none"}, "run_times": {"this_property": ["Our DFT code, r²SCAN+rVV10 single point with density of states, 2 runs (4 atoms, 6×6×6 k-mesh, 13×13×13 k-mesh for the density of states): 28 to 37 s each on 16 vCPUs (Intel Xeon).", "Of these, the runs added for the analysis of the shells (methods run: r²SCAN+rVV10) used 7.5 vCPU-minutes.", "Of these, the runs added for the analysis of the band edges (methods run: r²SCAN+rVV10) used 9.9 vCPU-minutes.", "A calculation may also rest on runs that weren't added for it."]}}